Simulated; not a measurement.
{"material": "amorphous Ge₃₉Te₃₉Se₂₂", "family": "selector and phase-change alloys", "design": {"base": "Ge", "second": "Te", "second_percent": 39, "third": "Se", "third_percent": 22, "fourth": null, "fourth_percent": 0}, "nominal_atomic_percent": {"Ge": 39.0, "Se": 22.0, "Te": 39.0}, "method": "A learned potential (a NEP) cooled 6 melts of about 100 atoms (starting temperature 1200 K) at 0.7 K/ps, under 0.3 GPa, and another, PET-MAD, annealed them. r²SCAN+rVV10 then relaxed each glass's atoms and volume at 0 K. The melts were cooled under a load, which was chosen to bring six trial glasses near their measured densities. So fast a quench leaves more disorder than a real glass has, and the composition may really crystallise or unmix. VASP then calculated the cells in r²SCAN+rVV10 at one k-point, without spin. A cell counts as relaxed if no force is over 0.15 eV/Å. A learned potential proposes how the ions follow a strain or a field, and directions in which it slides are pinned. That can leave one cell's modulus a fifth too high. The moduli are Voigt's averages, an upper bound. Neighbours are counted within 0.4 Å of the sum of their covalent radii but not across four-membered rings, and their means are over the atoms. The mean bond length averages each kind of bond's median. The formation energy is from the elements' crystals and molecules, whose runs had their own cutoff and k-meshes, with no correction. The electrons' responses are plain r²SCAN's. The spectrum is of independent electrons on a finer mesh, with the empty bands raised by HSE06's shift. Tauc's line is fitted where α is 100,000 to 400,000 per cm. The index is at 1550 nm, from that spectrum alone. The index leaves out the defects' absorption, below the Tauc gap or under 0.25 eV in r²SCAN. A nearly gapless cell's index can be a fifth from the others'.", "check_against_measurements": {"summary": "Against measurements on chalcogenide films and glasses, this method's mean error, and its root-mean-square error in a change, were: density 3% low and 4% (32 cases, and 1 with no value); Young's modulus 14% low and 20% (32 cases); index 7% high and 11% (18 cases); dielectric constant κ 4% high and 24% (8 cases, and 2 with no value); Tauc gap 22% low and 29% (27 cases). Over amorphous materials of all sorts, they were 1% high and 2% for 50 bond lengths, and 1% high and 13% for 53 coordination numbers. Between like materials the Tauc gap did no better than predicting no change. There were too few cases to judge dielectric constant κ. No formation energy or thermal conductivity was compared.", "properties": {"density": {"bar": "met", "least_change_taken_as_resolved": "10%"}, "Young's modulus": {"bar": "missed, with an error in a change of 20%, against a bar of 13% and 44% for predicting no change", "least_change_taken_as_resolved": "22%"}, "refractive index": {"bar": "missed, with an error in a change of 11%, against a bar of 3.5% and 22% for predicting no change", "least_change_taken_as_resolved": "13%"}, "mean bond length": {"bar": "missed, with an error in a change of 2.7% among films, against a bar of 2% and 22% for predicting no change", "least_change_taken_as_resolved": "4%"}, "mean coordination number": {"bar": "missed, with an error in a change of 13% (15% among films), against a bar of 10% and 69% for predicting no change", "least_change_taken_as_resolved": "17%"}}, "failed": {"Tauc gap, between like materials": "an error in a change of 29%, against a bar of 9% and 24% for predicting no change"}}, "remarks": ["Tauc's line is fitted to the cells' mean r²SCAN spectrum of independent electrons, raised by that much, where α is 100,000 to 400,000 cm⁻¹."], "density_g_per_cm3": {"mean": 5.128, "standard_error": 0.023, "cells": 6}, "youngs_modulus_gpa": {"mean": 23.85, "standard_error": 0.919, "cells": 6}, "refractive_index": {"mean": 3.874, "standard_error": 0.037, "cells": 4}, "static_dielectric_constant": {"mean": 19.683, "standard_error": 0.795, "cells": 2}, "tauc_gap_ev": {"mean": 0.621, "standard_error": 0.04, "cells": 4}, "mean_coordination": {"mean": 2.77, "standard_error": 0.015, "cells": 6}, "mean_bond_length_angstrom": {"mean": 2.571, "standard_error": 0.006, "cells": 6}, "formation_energy_ev_per_atom": {"mean": -0.028, "standard_error": 0.003, "cells": 6}, "reuss_lower_bound_on_youngs_modulus_gpa": 21.549, "neighbours": {"Ge": {"Ge": {"number": 0.35, "median_distance_angstrom": 2.528}, "Se": {"number": 1.248, "median_distance_angstrom": 2.422}, "Te": {"number": 1.979, "median_distance_angstrom": 2.654}}, "Se": {"Ge": {"number": 2.212, "median_distance_angstrom": 2.422}, "Te": {"number": 0.03, "median_distance_angstrom": 2.568}}, "Te": {"Ge": {"number": 1.979, "median_distance_angstrom": 2.654}, "Te": {"number": 0.265, "median_distance_angstrom": 2.799}}}, "spectrum": {"note": "Near and below the gap it includes the defect states that so fast a quench leaves.", "photon_energy_ev": [0.1, 0.6, 1.1, 1.6, 2.1, 2.6, 3.1, 3.6], "epsilon_2": [0.0, 6.003, 4.302, 7.901, 9.819, 10.746, 11.439, 12.157]}, "notes_on_the_results": {"remarks": ["Cell 2 gave no response to a field. Its gap in r²SCAN is under 0.25 eV, which is too narrow for a finite field.", "Cell 3 gave no response to a field. Its ε∞ was very uneven or far too large, as a level in the gap can make it, and is left out.", "HSE06's highest filled and lowest empty levels at Γ, which may be a defect's, lie 0.90, 0.24, 0.52, 0.72 eV apart in the cells. It puts the six levels on each side of the gap 0.34 eV further apart, on average, than r²SCAN does.", "The cells' own indices are 3.796, 3.914, 3.854, 3.960, and those cells' mean density is 5.148 g/cm³.", "These cells' mean spectrum absorbs at the index's wavelength (α is about 40,000 cm⁻¹), so that figure is the real part."]}, "run_times": ["melt and quench on a learned NEP in LAMMPS, and an anneal on PET-MAD-S 1.6, 6 runs (100 atoms): 1,203 to 1,620 s each on 4 vCPUs (AMD EPYC).", "r²SCAN+rVV10 relaxation in VASP, 6 runs (100 atoms): 661 to 1,460 s each on 16 vCPUs (AMD EPYC, Intel Xeon).", "r²SCAN response to a field in VASP, 3 runs (100 atoms): 2,056 to 4,207 s each on 16 vCPUs (AMD EPYC, Intel Xeon).", "r²SCAN+rVV10 force constants in VASP, 3 runs (100 atoms): 515 to 984 s each on 16 vCPUs (AMD EPYC).", "r²SCAN+rVV10 elastic constants in VASP, 6 runs (100 atoms): 791 to 1,247 s each on 16 vCPUs (AMD EPYC, Intel Xeon).", "HSE06 levels in VASP, 4 runs (100 atoms): 132 to 289 s each on 16 vCPUs (AMD EPYC).", "r²SCAN optical spectrum in VASP, 4 runs (100 atoms): 462 to 930 s each on 16 vCPUs (AMD EPYC, Intel Xeon).", "r²SCAN response to a field in VASP, with no result: 65 s on 16 vCPUs (Intel Xeon)."]}